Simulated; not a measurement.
{"series": "Ions by the loss of F from ClFₙ, in the gas", "what_changes": "the number of F ligands, n", "about": "These values are gathered from the members' own records, and the series may have further members that aren't given here. A pair of members is compared in the methods that have both. The methods disagree on it if two put it in opposite orders, each by more than any stated margin, and it's otherwise too close to tell if one is within that margin. Signs are counted likewise. A percentage is null where the mean size is within the margin. Agreement between methods doesn't show that they're right.", "quantities": [{"quantity": "the threshold at 0 K of dissociative attachment, with the electron on what is lost, in eV", "methods_and_checks": ["A threshold is the least energy that an electron has to bring for the parts at rest, with no barrier or resonance calculated, and a negative one means that the step gives out energy. Single points in PySCF, in a triple-zeta basis with diffuse functions (quadruple zeta for CCSD(T)), on ωB97X-D3(BJ) structures, with a shared spin–orbit shift and, unless the value is vertical, zero-point energy. A member may never have been made. Each ion has the lowest form that any start reached. Other isomers weren't searched for, and may lie lower. Thresholds of attachment aren't checked against measurements."], "members": [{"member": "e⁻ + ClF → Cl + F⁻", "ωB97M-V": -0.69, "PBE0-D3(BJ)": -0.68, "r²SCAN-D4": -0.69, "B2GP-PLYP-D3(BJ)": -0.93, "CCSD(T)": -0.81}, {"member": "e⁻ + ClF2 → ClF + F⁻", "ωB97M-V": -2.59, "PBE0-D3(BJ)": -2.26, "r²SCAN-D4": -1.99, "B2GP-PLYP-D3(BJ)": -2.66, "CCSD(T)": -2.75}, {"member": "e⁻ + ClF3 → ClF2 + F⁻", "ωB97M-V": -1.32, "PBE0-D3(BJ)": -1.33, "r²SCAN-D4": -1.33, "B2GP-PLYP-D3(BJ)": -1.5, "CCSD(T)": -1.39}, {"member": "e⁻ + ClF4 → ClF3 + F⁻", "ωB97M-V": -2.81, "PBE0-D3(BJ)": -2.48, "r²SCAN-D4": -2.13, "B2GP-PLYP-D3(BJ)": -2.89, "CCSD(T)": -2.92}, {"member": "e⁻ + ClF5 → ClF4 + F⁻", "ωB97M-V": -1.56, "PBE0-D3(BJ)": -1.6, "r²SCAN-D4": -1.57, "B2GP-PLYP-D3(BJ)": -1.74, "CCSD(T)": -1.58}], "agreement": {"margin": 0.05, "all methods": {"on_each_member's_sign": {"agree": 5, "disagree": 0}, "on_each_pair's_order": {"agree": 10, "disagree": 0}}, "PBE0-D3(BJ) against ωB97M-V": {"on_each_member's_sign": {"agree": 5, "disagree": 0}, "on_each_pair's_order": {"agree": 10, "disagree": 0}, "mean_difference": 0.124, "mean_absolute_difference_as_percent_of_the_mean_size": 8.0, "mean_absolute_difference_in_changes_between_members_as_percent_of_their_mean_size": 19.6}, "r²SCAN-D4 against ωB97M-V": {"on_each_member's_sign": {"agree": 5, "disagree": 0}, "on_each_pair's_order": {"agree": 10, "disagree": 0}, "mean_difference": 0.252, "mean_absolute_difference_as_percent_of_the_mean_size": 14.5, "mean_absolute_difference_in_changes_between_members_as_percent_of_their_mean_size": 36.1}, "B2GP-PLYP-D3(BJ) against ωB97M-V": {"on_each_member's_sign": {"agree": 5, "disagree": 0}, "on_each_pair's_order": {"agree": 10, "disagree": 0}, "mean_difference": -0.15, "mean_absolute_difference_as_percent_of_the_mean_size": 8.4, "mean_absolute_difference_in_changes_between_members_as_percent_of_their_mean_size": 8.0}, "CCSD(T) against ωB97M-V": {"on_each_member's_sign": {"agree": 5, "disagree": 0}, "on_each_pair's_order": {"agree": 10, "disagree": 0}, "mean_difference": -0.096, "mean_absolute_difference_as_percent_of_the_mean_size": 5.4, "mean_absolute_difference_in_changes_between_members_as_percent_of_their_mean_size": 6.0}}}, {"quantity": "the threshold at 0 K of dissociative ionisation, in eV", "methods_and_checks": ["A threshold is the least energy that an electron has to bring for the parts at rest, with no barrier or resonance calculated, and a negative one means that the step gives out energy. Single points in PySCF, in a triple-zeta basis with diffuse functions (quadruple zeta for CCSD(T)), on ωB97X-D3(BJ) structures, with a shared spin–orbit shift and, unless the value is vertical, zero-point energy. A member may never have been made. Each ion has the lowest form that any start reached. Other isomers weren't searched for, and may lie lower. The check that follows covers only the members that are marked as within it. On 16 measured thresholds of dissociative ionisation (of halomethanes, three hydrides and three carbonyls), ωB97M-V is off by a mean of 0.25 eV (2.1%), which passes the limit of 3% that was set beforehand, as do its trends."], "members": [{"member": "e⁻ + ClF → Cl⁺ + F + 2 e⁻", "ωB97M-V": 15.63, "PBE0-D3(BJ)": 15.52, "r²SCAN-D4": 15.62, "B2GP-PLYP-D3(BJ)": 15.31, "CCSD(T)": 15.43}, {"member": "e⁻ + ClF2 → ClF⁺ + F + 2 e⁻", "ωB97M-V": 13.25, "PBE0-D3(BJ)": 13.4, "r²SCAN-D4": 13.69, "B2GP-PLYP-D3(BJ)": 13.2, "CCSD(T)": 13.18}, {"member": "e⁻ + ClF3 → ClF2⁺ + F + 2 e⁻", "ωB97M-V": 12.7, "PBE0-D3(BJ)": 12.79, "r²SCAN-D4": 13.03, "B2GP-PLYP-D3(BJ)": 12.72, "CCSD(T)": 12.67}, {"member": "e⁻ + ClF4 → ClF3⁺ + F + 2 e⁻", "ωB97M-V": 12.9, "PBE0-D3(BJ)": 12.97, "r²SCAN-D4": 13.23, "B2GP-PLYP-D3(BJ)": 12.98, "CCSD(T)": 12.93}, {"member": "e⁻ + ClF5 → ClF4⁺ + F + 2 e⁻", "ωB97M-V": 12.75, "PBE0-D3(BJ)": 12.77, "r²SCAN-D4": 13.03, "B2GP-PLYP-D3(BJ)": 12.78, "CCSD(T)": 12.76}], "agreement": {"margin": 0.05, "all methods": {"on_each_member's_sign": {"agree": 5, "disagree": 0}, "on_each_pair's_order": {"agree": 9, "disagree": 0, "too_close_to_tell": 1}}, "PBE0-D3(BJ) against ωB97M-V": {"on_each_member's_sign": {"agree": 5, "disagree": 0}, "on_each_pair's_order": {"agree": 9, "disagree": 0, "too_close_to_tell": 1}, "mean_difference": 0.044, "mean_absolute_difference_as_percent_of_the_mean_size": 0.7, "mean_absolute_difference_in_changes_between_members_as_percent_of_their_mean_size": 9.3}, "r²SCAN-D4 against ωB97M-V": {"on_each_member's_sign": {"agree": 5, "disagree": 0}, "on_each_pair's_order": {"agree": 9, "disagree": 0, "too_close_to_tell": 1}, "mean_difference": 0.274, "mean_absolute_difference_as_percent_of_the_mean_size": 2.1, "mean_absolute_difference_in_changes_between_members_as_percent_of_their_mean_size": 14.9}, "B2GP-PLYP-D3(BJ) against ωB97M-V": {"on_each_member's_sign": {"agree": 5, "disagree": 0}, "on_each_pair's_order": {"agree": 9, "disagree": 0, "too_close_to_tell": 1}, "mean_difference": -0.048, "mean_absolute_difference_as_percent_of_the_mean_size": 0.7, "mean_absolute_difference_in_changes_between_members_as_percent_of_their_mean_size": 13.8}, "CCSD(T) against ωB97M-V": {"on_each_member's_sign": {"agree": 5, "disagree": 0}, "on_each_pair's_order": {"agree": 9, "disagree": 0, "too_close_to_tell": 1}, "mean_difference": -0.052, "mean_absolute_difference_as_percent_of_the_mean_size": 0.5, "mean_absolute_difference_in_changes_between_members_as_percent_of_their_mean_size": 8.5}}}, {"quantity": "the threshold at 0 K of dissociative attachment, with the electron on what remains, in eV", "methods_and_checks": ["A threshold is the least energy that an electron has to bring for the parts at rest, with no barrier or resonance calculated, and a negative one means that the step gives out energy. Single points in PySCF, in a triple-zeta basis with diffuse functions (quadruple zeta for CCSD(T)), on ωB97X-D3(BJ) structures, with a shared spin–orbit shift and, unless the value is vertical, zero-point energy. A member may never have been made. Each ion has the lowest form that any start reached. Other isomers weren't searched for, and may lie lower. Thresholds of attachment aren't checked against measurements."], "members": [{"member": "e⁻ + ClF → Cl⁻ + F", "ωB97M-V": -0.94, "PBE0-D3(BJ)": -0.98, "r²SCAN-D4": -0.98, "B2GP-PLYP-D3(BJ)": -1.08, "CCSD(T)": -0.99}, {"member": "e⁻ + ClF2 → ClF⁻ + F", "ωB97M-V": -1.62, "PBE0-D3(BJ)": -1.53, "r²SCAN-D4": -1.38, "B2GP-PLYP-D3(BJ)": -1.72, "CCSD(T)": -1.64}, {"member": "e⁻ + ClF3 → ClF2⁻ + F", "ωB97M-V": -2.63, "PBE0-D3(BJ)": -2.6, "r²SCAN-D4": -2.47, "B2GP-PLYP-D3(BJ)": -2.89, "CCSD(T)": -2.79}, {"member": "e⁻ + ClF4 → ClF3⁻ + F", "ωB97M-V": -2.95, "PBE0-D3(BJ)": -2.83, "r²SCAN-D4": -2.54, "B2GP-PLYP-D3(BJ)": -3.04, "CCSD(T)": -2.97}, {"member": "e⁻ + ClF5 → ClF4⁻ + F", "ωB97M-V": -3.51, "PBE0-D3(BJ)": -3.53, "r²SCAN-D4": -3.38, "B2GP-PLYP-D3(BJ)": -3.92, "CCSD(T)": -3.7}], "agreement": {"margin": 0.05, "all methods": {"on_each_member's_sign": {"agree": 5, "disagree": 0}, "on_each_pair's_order": {"agree": 10, "disagree": 0}}, "PBE0-D3(BJ) against ωB97M-V": {"on_each_member's_sign": {"agree": 5, "disagree": 0}, "on_each_pair's_order": {"agree": 10, "disagree": 0}, "mean_difference": 0.036, "mean_absolute_difference_as_percent_of_the_mean_size": 2.6, "mean_absolute_difference_in_changes_between_members_as_percent_of_their_mean_size": 6.6}, "r²SCAN-D4 against ωB97M-V": {"on_each_member's_sign": {"agree": 5, "disagree": 0}, "on_each_pair's_order": {"agree": 10, "disagree": 0}, "mean_difference": 0.18, "mean_absolute_difference_as_percent_of_the_mean_size": 8.4, "mean_absolute_difference_in_changes_between_members_as_percent_of_their_mean_size": 15.6}, "B2GP-PLYP-D3(BJ) against ωB97M-V": {"on_each_member's_sign": {"agree": 5, "disagree": 0}, "on_each_pair's_order": {"agree": 10, "disagree": 0}, "mean_difference": -0.2, "mean_absolute_difference_as_percent_of_the_mean_size": 8.6, "mean_absolute_difference_in_changes_between_members_as_percent_of_their_mean_size": 12.4}, "CCSD(T) against ωB97M-V": {"on_each_member's_sign": {"agree": 5, "disagree": 0}, "on_each_pair's_order": {"agree": 10, "disagree": 0}, "mean_difference": -0.088, "mean_absolute_difference_as_percent_of_the_mean_size": 3.8, "mean_absolute_difference_in_changes_between_members_as_percent_of_their_mean_size": 7.4}}}]}